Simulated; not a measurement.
{"formula": "Rb2GeF4", "space_group": "Cmcm", "property": "spin–orbit splittings at the band edges", "method": {"name": "r²SCAN with spin–orbit coupling", "program": "dft", "known_error": "In our tests on 11 semiconductors with no atom heavier than tellurium, r²SCAN's split-off energies were typically 5% under the measured ones (in Carrier and Wei, arXiv:cond-mat/0403409), while its gaps are usually too narrow, and its spin splittings have had only one test against measurement (Sakano et al., arXiv:1205.3005)."}, "notes": ["The bands, and so the gap, were made self-consistent with spin–orbit coupling, with no atom moved.", "The crystal has an inversion, which with time reversal keeps every level twofold, so no band's spins are split.", "Coordinates of k are in the reciprocal axes of the conventional cell.", "The remaining notes are on the crystal's structure and ground state.", "The gap of a halide in r²SCAN is typically 25 to 35% too narrow, by our tests."], "caution": "The crystal's structure or ground state is in some doubt; see the notes after the results.", "values": {"r²SCAN_gap_without_the_coupling_eV": 3.1, "r²SCAN_gap_with_the_coupling_eV": 3.1, "valence_top_at": "Γ", "conduction_bottom_at": "zone-boundary point k = (0, 1, 0)", "valence_spin_splitting_meV": 0, "valence_spin_splitting_coefficient_α_eV_Å": 0, "conduction_spin_splitting_meV": 0, "conduction_spin_splitting_coefficient_α_eV_Å": 0}, "structure": {"cell": {"a": 9.053, "b": 11.44, "c": 5.768}, "sites": [["Rb", "8g", 0.2398, 0.1452, 0.25], ["Ge", "4c", 0, 0.4098, 0.25], ["F", "8f", 0, 0.2933, 0.0263], ["F", "8g", 0.227, 0.3904, 0.25]], "relaxed_in": "r²SCAN", "starting_structure": "a calculated one from the Alexandria database"}, "ground_state": {"method": "r²SCAN", "program": "dft", "energy_above_hull_meV_per_atom": 71, "magnetic_order": "none"}, "notes_on_the_results": {"notes": ["Without the coupling, neither edge is a threefold level that lies clear of the other bands, so no split-off energy is given.", "The remaining notes are on the crystal's structure and ground state.", "The crystal's relaxation moved far from the starting structure.", "The crystal's relaxation began in space group P2_1/m with 14 atoms in the primitive cell, and ended within 0.03 Å of the higher symmetry of space group Cmcm."]}, "run_times": {"this_property": ["r²SCAN+SOC single point with band energies (14 atoms, 36 k-points, with a search for the band edges over many further k-points): 13 s on 16 vCPUs (Intel Xeon)."]}}